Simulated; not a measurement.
{"formula": "AgGa4S7", "space_group": "Pmn2_1", "property": "orbital make-up of the electronic states", "method": {"name": "r²SCAN+rVV10, with Löwdin's projections of the states", "program": "our DFT code", "known_error": "In our tests on 61 crystals, our DFT code and VASP agreed within 0.05 eV on a centre and 1 point on a share nine times in ten, but another choice of orbitals often changes a share by 10 to 60% of itself, and typically moves a centre by 0.1 eV, or by 0.3 for an early metal's d and 0.7 for a metal's p."}, "notes": ["Our DFT code projects the states on free atoms' orbitals, made orthogonal by Löwdin's method, and our own script averages over energy, so counts and shares are approximate.", "A shell's centre is the mean energy of the middle 80% of its filled states, over all its element's atoms, and its marks are the means around their 10% and 90% points. Its count includes its share of the bonds, so a formally empty shell has one too.", "Energies are from the valence-band top, and states are counted down to −12 eV, or −17 for Ga 4s, Ga 4p and S 3p. A shell may have gaps between its marks, so its centre is a mean and needn't be a level. Weight in a distant band can pull a mark far out, and the centre too.", "The shares of the highest filled and the lowest empty state are means over any states that are degenerate with them. Those within 0.3 eV can differ, since a flatter band nearby can outweigh that state.", "The rest of the states lies in shells that aren't named, such as most elements' outer s, or in no orbital, as between the atoms. Most metals' empty p shells aren't projected on, so their neighbours' counts and shares take in part of that weight.", "The remaining notes are on the crystal's structure and ground state.", "r²SCAN+rVV10 can choose the wrong magnetic order, or give one to a crystal that really has none."], "caution": "The crystal's structure or ground state is in some doubt; see the notes after the results.", "structure": {"cell": {"a": 14.248, "b": 6.572, "c": 6.139}, "sites": [["Ag", "2a", 0, 0.1663, 0], ["Ga", "4b", 0.1272, 0.6711, 0.1101], ["Ga", "4b", 0.2395, 0.8262, 0.5938], ["S", "2a", 0, 0.802, 0.9412], ["S", "4b", 0.1089, 0.6666, 0.4734], ["S", "4b", 0.143, 0.3603, 0.9491], ["S", "4b", 0.243, 0.1575, 0.4691]], "relaxed_in": "r²SCAN+rVV10", "starting_structure": "a calculated one from the Alexandria database"}, "values": {"filled_shells": {"Ag 4d": {"electrons_per_atom": 9.8, "centre_eV": -2.9, "lower_mark_eV": -4.2, "upper_mark_eV": -1.0}, "Ga 4s": {"electrons_per_atom": 1.0, "centre_eV": -7.59, "lower_mark_eV": -13.5, "upper_mark_eV": -4.0}, "Ga 4p": {"electrons_per_atom": 1.7, "centre_eV": null, "lower_mark_eV": null, "upper_mark_eV": -1.7}, "S 3p": {"electrons_per_atom": 4.6, "centre_eV": -2.49, "lower_mark_eV": -5.6, "upper_mark_eV": -0.5}}, "shares_within_0.3_eV_of_the_valence_band_top_percent": {"S 3p": 83, "Ag 4d": 11, "Ga 4p": 2, "Ga 4s": 1, "the rest": 3}, "shares_within_0.3_eV_of_the_conduction_band_bottom_percent": {"S 3p": 88, "Ag 4d": 5, "Ga 4p": 2, "the rest": 4}, "shares_of_the_highest_filled_state_percent": {"S 3p": 83, "Ag 4d": 13, "Ga 4s": 1, "the rest": 3}, "shares_of_the_lowest_empty_state_percent": {"S 3p": 89, "Ga 4p": 4, "Ag 4d": 3, "the rest": 4}, "other_spins_edge_below_the_valence_band_top_eV": 0.11, "other_spins_edge_above_the_conduction_band_bottom_eV": 2.65, "top_and_bottom_have_opposite_spins": true}, "ground_state": {"method": "r²SCAN+rVV10", "program": "our DFT code", "energy_above_hull_meV_per_atom": 133, "magnetic_order": "ferromagnetic", "kind_of_order_is_decided_in_this_method": false}, "notes_on_the_results": {"notes": ["Part of Ga 4p lies far down, among the s bands, which pull its lower mark down to −13.0 eV, and can pull its centre too, which comes out at −6.07 eV, so neither is given as a value.", "The remaining notes are on the crystal's structure and ground state.", "The magnetic order is undecided, since the lowest states are too close to rank with confidence.", "In r²SCAN+rVV10, a gap as narrow as this crystal's is often half the real one, or less."]}, "run_times": {"this_property": ["Our DFT code, r²SCAN+rVV10 single point with density of states (24 atoms, 108 k-points, 324-point k-mesh for the density of states, spin-polarised): 6.4 min on 16 vCPUs (Intel Xeon)."]}}